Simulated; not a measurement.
{"subject": "A step of wet etching: the Ge–H bond of GeH₃–H, attacked in water by H₂O₂ with HF, as an oxidant, with 3 further water molecules", "context": "The molecule can be a dissolved product of etching. The etchant is met in mixtures of HF and H₂O₂. Clusters and etchants are crossed systematically, so this needn't be a workable etch, and one step's rate isn't a film's etch rate.", "cluster_smiles": "[GeH3:1][H:2]", "etchant_smiles": "[OH:3][OH:4].F", "numbered_atoms": "1 is the centre, 2 leaves it, and 3 or an atom like it attacks, and parts from 4. Protons on N, O, S and halogens are free to move, so the names are of the starting forms.", "total_charge": 0, "method": {"search": "A learned potential (OrbMol-v2), with a correction for the solvent that we fitted to DFT, searched at random for the complexes, intermediates and saddles, with protons passing directly or by way of the other molecules. It kept only paths on which the named etchant breaks the named bond, though a water may bind the centre too, and which leave the cluster's other bonds whole. So an attack by another of the molecules, on another bond or on a capping group may be faster. Most of that search ran on a quicker network that we taught to copy the potential, which then refined the lowest. All structures are closed shells, so no path by way of radicals, or of the solid's own electrons and holes, was searched.", "structures_and_vibrations": "B3LYP-D4 in PySCF, in a C-PCM continuum of water with SMD's radii (but at least 2 Å for metals), then converged the lowest candidates, followed each saddle downhill to both its ends by relaxations in short steps, and gave the vibrations, by differences of its forces. Its basis is def2-SVP on H to F, and def2-TZVP on heavier atoms without the main groups' f functions, with diffuse functions on N, chalcogens and halogens. Every structure, vibration and energy here is from DFT or beyond. ", "energies": "Final energies are single points by PySCF, in the def2-TZVPD basis with density fitting, in SMD's continuum of water at 25 °C, with SMD18's radii for Br and I and at least 2 Å for each metal. Elements past Kr have def2's scalar-relativistic core potentials, and there is no other relativity, no spin–orbit coupling and no counterpoise correction. The second continuum is C-PCM, with 1.2 times the van der Waals radii (1.32 Å for H, and at least 2.4 Å for metals) and no surface tensions. The values in a vacuum are on the same structures. There most ions with two or more negative charges don't bind their last electrons, which only the basis holds in. CCSD(T) is a composite estimate of its basis limit in a vacuum, with ωB97M-V's solvation energy added: Hartree–Fock in quadruple zeta, MP2's correlation extrapolated from triple and quadruple zeta (both by PySCF), and Psi4's DLPNO-CCSD(T) less its local MP2 in triple zeta, with its normal cut-offs, but for a tight one on pairs and looser ones on triples. The bases are jun-cc-pV(n+d)Z for H, B to F and Al to Cl, cc-pwCVnZ for the d block, and aug-cc-pwCVnZ less its highest diffuse shell for the heavier p block, with core potentials from Cu on. The d block's outer cores and the heavier p block's d shells are correlated, and other cores are frozen. On 14 small reactions of ours, the local approximation was 0.014 eV (0.6% of their mean size) from canonical CCSD(T) on average, and at most 0.04 eV (3%), and bound every complex a little too weakly.", "charges_and_bond_orders": "Charges, Wiberg's bond orders (both in intrinsic atomic orbitals) and frontier levels are ωB97M-V's in SMD. Atoms are numbered by their lines in that point's own structure, and angles are in degrees.", "free_energies": "A free energy adds to each method's energy the zero-point and thermal terms of a rigid rotor and harmonic oscillator, with Grimme's free-rotor entropy for soft modes, at 1 mol/L. Each state is the lowest arrangement that was found for it, with no symmetry number or entropy of conformers, so values are for one bond. Changes of conformer and of hydrogen bonds, the moves of protons away from an intermediate's centre or within the reactants' and products' complexes, and a metal's uptake of water are all taken to be fast.", "barriers_and_rates": "The barrier is the largest rise in free energy along the path, from the separate reactants, their complex, or any intermediate that is reached before that rise's top. B3LYP-D4, with estimated thermal terms, judges which minima off the path are so reached. But where such a minimum seemed deep enough to raise the barrier, and its way in lay within about 30 kJ/mol of that top, ωB97M-V at 25 °C settles it for all methods. Every method's barrier is along the path that is lowest by ωB97M-V, which needn't be its own lowest. Rates are Eyring's, with no tunnelling or recrossing. The continuum is that of pure water at 25 °C at every temperature, which is a rough stand-in for a hot or concentrated bath, and its own entropy is counted in the energy. Bringing molecules together costs a gas's entropy here, so a barrier from the separate reactants probably grows too fast with temperature, by roughly 15 kJ/mol in 100 K, and these rates give no reliable activation energy."}, "known_errors": "These calculations missed their check against measurements, in every method. On 31 measured rates of molecules in water, ωB97M-V's barriers are 13 kJ/mol (17%) off on average, which is over a hundredfold in rate. It orders 49 of 53 clearly different pairs of molecules' rates rightly, but its differences are about as far off as the measured ones are large. Against 19 etch rates of Si, Ge and their compounds, each taken as one site's barrier, it's 27 kJ/mol (30%) off, and orders only 16 of 21 clear pairs rightly, so it doesn't predict selectivities. Its 22 activation energies are 30 kJ/mol (51%) too low on average. No molecule tested an oxidation, fluoride's attack on Si, or any bond of Si or Ge but Si–O, and nothing tested HfO₂, ZrO₂, a low-k film or any III–V compound but AlN. For bonds of Ge, ωB97M-V rightly makes SiGe slower than Si in TMAH, but with a barrier 40 kJ/mol (46%) too high. That of Ge in H₂O₂ is 57 (83%) too high, which wrongly makes it slower than Si there, though it really etches far faster. In our oxidations by peroxides, ωB97M-V is on average 14 kJ/mol (about 12% of the barrier) above CCSD(T) at 100 highest saddles whose O–O is over 1.7 Å, by up to 49, but on average level with it at 292 shorter ones. So a barrier with a long O–O is probably too high, and its choice between two mechanisms with unlike O–O lengths is unreliable. The products' complex is the lowest oxidised form that was found, which may lie further steps beyond the last saddle. In our own tests, three new searches in place of the one, with an earlier and less thorough way of following them up, moved 102 barriers by 4 kJ/mol (6%) on average, 13 of them by over 10, and by at most 26. Converging and vibrating the structures again in a triple-zeta basis on every atom moved 21 smaller cases' barriers by 1.2 kJ/mol (1.4%) on average, and by at most 4. The forces leave out the grid's response. Adding it, on a finer grid, moved 34 structures' free energies by 0.3 kJ/mol on average (0.4% of a typical barrier), and by at most 3.", "separate_reactants": {"about": "The zero of every level is the cluster alone at 1 mol/L, and the etchant together with its waters at 1 mol/L, each in the continuum. That leaves out the coming together of HF and H₂O₂ from a dilute bath, whose free energy is +10 kJ/mol by ωB97M-V at 1 mol/L, from three waters round each.", "cluster": {"centre": "Ge1", "centre's_charge": 0.4, "centre's_neighbours": [{"atoms": "Ge1–H2", "group": "H, which leaves", "length_ang": 1.539, "bond_order": 0.97, "charge": -0.1}, {"atoms": "Ge1–H3", "group": "H", "length_ang": 1.539, "bond_order": 0.97, "charge": -0.1, "angle_from_the_leaving_atom": 110}, {"atoms": "Ge1–H4", "group": "H", "length_ang": 1.539, "bond_order": 0.97, "charge": -0.1, "angle_from_the_leaving_atom": 109}, {"atoms": "Ge1–H5", "group": "H", "length_ang": 1.539, "bond_order": 0.97, "charge": -0.1, "angle_from_the_leaving_atom": 109}], "highest_filled_eV": -11.562, "lowest_empty_eV": 1.465}, "etchant_with_its_waters": {"molecules": "H₂O₂ + HF + 3 H₂O", "highest_filled_eV": -10.851}}, "mechanism": "oxidation in one step", "lowest_path_found": [{"point": "the reactants' complex", "molecules": "H₂O₂ + GeH₄ + HF + 3 H₂O", "free_energy_at_25_C_kJ_per_mol": {"ωB97M-V": 24.0, "PBE0-D3(BJ)": 21.4, "r²SCAN-D4": 24.7, "LC-ωPBE-D3(BJ)": 21.3, "CCSD(T)": 24.9, "ωB97M-V in C-PCM": 35.7}, "energy_without_thermal_terms_by_ωB97M-V_kJ_per_mol": -12.1, "centre": "Ge1", "centre's_charge": 0.39, "centre's_neighbours": [{"atoms": "Ge1–H2", "group": "H, which leaves", "length_ang": 1.538, "bond_order": 0.97, "charge": -0.1}, {"atoms": "Ge1–H9", "group": "H", "length_ang": 1.541, "bond_order": 0.97, "charge": -0.1, "angle_from_the_leaving_atom": 109}, {"atoms": "Ge1–H10", "group": "H", "length_ang": 1.539, "bond_order": 0.97, "charge": -0.09, "angle_from_the_leaving_atom": 110}, {"atoms": "Ge1–H11", "group": "H", "length_ang": 1.537, "bond_order": 0.97, "charge": -0.09, "angle_from_the_leaving_atom": 110}]}, {"point": "saddle 1", "what": "Between the two ends of its descents, Ge1–O4 forms, H2–O3 forms, Ge1–H2 breaks and O3–O4 breaks.", "unstable_mode_per_cm": "973i", "that_mode_mostly_changes": ["Ge1–H2", "O3–O4"], "free_energy_at_25_C_kJ_per_mol": {"ωB97M-V": 154.2, "PBE0-D3(BJ)": 122.3, "r²SCAN-D4": 85.7, "LC-ωPBE-D3(BJ)": 173.7, "CCSD(T)": 135.6, "ωB97M-V in C-PCM": 162.1}, "energy_without_thermal_terms_by_ωB97M-V_kJ_per_mol": 127.8, "centre": "Ge1", "centre's_charge": 0.49, "centre's_neighbours": [{"atoms": "Ge1–H2", "group": "H, which leaves", "length_ang": 1.645, "bond_order": 0.63, "charge": 0.02}, {"atoms": "Ge1–O4", "group": "OH(O)", "length_ang": 2.955, "bond_order": 0.13, "charge": -0.42, "hydrogen_bonds_accepted": 0, "angle_from_the_leaving_atom": 10}, {"atoms": "Ge1–H9", "group": "H", "length_ang": 1.534, "bond_order": 0.97, "charge": -0.08, "angle_from_the_leaving_atom": 106}, {"atoms": "Ge1–H10", "group": "H", "length_ang": 1.536, "bond_order": 0.96, "charge": -0.07, "angle_from_the_leaving_atom": 104}, {"atoms": "Ge1–H11", "group": "H", "length_ang": 1.534, "bond_order": 0.97, "charge": -0.08, "angle_from_the_leaving_atom": 106}], "other_changing_bonds": [{"atoms": "O3–O4", "length_ang": 1.759, "bond_order": 0.63}]}, {"point": "the products' complex", "molecules": "GeH₄O + HF + 4 H₂O", "free_energy_at_25_C_kJ_per_mol": {"ωB97M-V": -345.1, "PBE0-D3(BJ)": -346.7, "r²SCAN-D4": -346.2, "LC-ωPBE-D3(BJ)": -348.1, "CCSD(T)": -352.8, "ωB97M-V in C-PCM": -342.7}, "energy_without_thermal_terms_by_ωB97M-V_kJ_per_mol": -392.0, "centre": "Ge1", "centre's_charge": 0.83, "centre's_neighbours": [{"atoms": "Ge1–H2", "group": "H(O), which leaves", "length_ang": 2.403, "bond_order": 0, "charge": 0.38}, {"atoms": "Ge1–O4", "group": "OH", "length_ang": 1.829, "bond_order": 0.72, "charge": -0.82, "hydrogen_bonds_accepted": 2}, {"atoms": "Ge1–H9", "group": "H", "length_ang": 1.532, "bond_order": 0.95, "charge": -0.1}, {"atoms": "Ge1–H10", "group": "H", "length_ang": 1.537, "bond_order": 0.94, "charge": -0.11}, {"atoms": "Ge1–H11", "group": "H", "length_ang": 1.537, "bond_order": 0.94, "charge": -0.11}]}], "barrier": {"at_25_C_kJ_per_mol": {"ωB97M-V": 154.2, "PBE0-D3(BJ)": 122.3, "r²SCAN-D4": 85.7, "LC-ωPBE-D3(BJ)": 173.7, "CCSD(T)": 135.6, "ωB97M-V in C-PCM": 162.1}, "range_over_the_methods_kJ_per_mol": 88.0, "that_range_as_percent_of_ωB97M-V's_barrier": 57, "by_ωB97M-V_it_runs": "from the separate reactants to saddle 1", "its_parts_by_ωB97M-V_kJ_per_mol": {"energy_in_a_vacuum": 140.6, "the_continuum": -12.7, "zero_point_energy": -10.9, "thermal_enthalpy": 1.8, "minus_T_times_entropy": 35.5}, "the_same_rise_by_the_structures'_B3LYP-D4_kJ_per_mol": 110.7}, "rates": [{"celsius": 25, "barrier_by_ωB97M-V_kJ_per_mol": 154.2, "log10_of_the_rate_per_second_with_1_mol_per_L_of_etchant_with_its_parts_together": {"ωB97M-V": -14.2, "PBE0-D3(BJ)": -8.6, "r²SCAN-D4": -2.2, "LC-ωPBE-D3(BJ)": -17.6, "CCSD(T)": -11.0, "ωB97M-V in C-PCM": -15.6}}, {"celsius": 80, "barrier_by_ωB97M-V_kJ_per_mol": 161.3, "log10_of_the_rate_per_second_with_1_mol_per_L_of_etchant_with_its_parts_together": {"ωB97M-V": -11.0, "PBE0-D3(BJ)": -6.3, "r²SCAN-D4": -0.9, "LC-ωPBE-D3(BJ)": -13.9, "CCSD(T)": -8.2, "ωB97M-V in C-PCM": -12.2}}], "net_reaction": {"about": "That bond's reaction with the neutral reagent, between separate molecules in the continuum with no explicit water, each at 1 mol/L but for water, which is pure. The path's own products may differ from these, as by taking up water. Against eight measured equilibria, ωB97M-V's net reactions are 28 kJ/mol (109%) too favourable for the four in which HF replaces a borate's OH, and 6 (47%) off on average for the rest.", "smiles": "OO + [GeH4] >> O + [OH][GeH3]", "free_energy_at_25_C_kJ_per_mol": {"ωB97M-V": -356.0, "PBE0-D3(BJ)": -351.0, "r²SCAN-D4": -351.1, "LC-ωPBE-D3(BJ)": -356.7, "CCSD(T)": -365.7, "ωB97M-V in C-PCM": -348.2}, "energy_without_thermal_terms_by_ωB97M-V_kJ_per_mol": -372.4}, "starts_in_the_search": 8199, "doubts": ["Some of these results are doubtful; see the notes after them."], "series": ["Ge–H, with H or SiH₃ on the centre, in which what changes is the number of SiH₃ groups on the centre", "Ge–H, with H or GeH₃ on the centre, in which what changes is the number of GeH₃ groups on the centre", "GeH₃–H with each etchant"], "structures_ang": {"the separate cluster": ["Ge 0.000 0.000 -0.001", "H 1.130 0.026 -1.045", "H -1.244 -0.674 -0.605", "H -0.348 1.440 0.415", "H 0.462 -0.792 1.236"], "the reactants' complex": ["Ge -0.918 0.006 2.267", "H -1.382 1.209 1.428", "O 0.692 1.093 -1.748", "O 1.655 0.074 -2.080", "F -1.679 -2.238 -1.218", "O -1.823 0.155 -1.466", "O 0.985 -2.021 -0.537", "O 1.720 2.217 0.449", "H 0.591 -0.216 2.051", "H -1.181 0.286 3.758", "H -1.686 -1.253 1.834", "H -0.893 0.502 -1.548", "H 1.081 1.523 -0.933", "H 0.039 -2.212 -0.713", "H -1.766 -1.221 -1.318", "H -2.173 0.550 -0.650", "H 1.012 -1.750 0.394", "H 1.386 -0.696 -1.500", "H 1.675 1.570 1.172", "H 2.664 2.422 0.359"], "saddle 1": ["Ge 2.683 -1.700 -0.431", "H 2.058 -0.179 -0.467", "O 0.041 2.196 -0.387", "O 1.119 0.806 -0.422", "F -0.759 2.208 1.823", "O -1.918 1.055 -1.838", "O -0.917 -0.896 -0.166", "O -1.865 -0.150 2.236", "H 2.358 -2.263 0.958", "H 4.188 -1.499 -0.664", "H 1.997 -2.472 -1.565", "H -1.712 0.198 -1.402", "H -0.688 1.868 -0.990", "H -1.287 -0.756 0.748", "H -0.363 2.191 0.715", "H -1.702 0.924 -2.775", "H -0.707 -1.839 -0.243", "H 0.370 0.133 -0.305", "H -1.443 -0.574 2.999", "H -1.453 0.750 2.175"], "the products' complex": ["Ge 2.347 -1.379 -0.919", "H 0.827 0.453 -0.587", "O 0.600 2.130 -0.939", "O 0.841 -0.512 -0.349", "F -1.846 2.541 0.202", "O -0.083 -0.490 2.207", "O -1.690 -1.211 -1.085", "O -2.354 0.364 1.011", "H 2.143 -2.812 -0.416", "H 3.557 -0.688 -0.271", "H 2.387 -1.288 -2.453", "H 0.412 0.164 2.723", "H 1.252 2.681 -0.479", "H -2.260 -0.243 0.226", "H -0.263 2.358 -0.526", "H 0.367 -0.521 1.323", "H -1.837 -2.158 -0.941", "H -0.730 -1.062 -0.883", "H -1.584 0.101 1.586", "H -2.086 1.572 0.570"]}, "notes_on_the_results": {"doubts": ["The structures' own method gives a barrier 43 kJ/mol lower, so ωB97M-V's own saddle may lie elsewhere."]}, "run_times": ["search by a learned potential (OrbMol-v2) plus a model of solvation, 2 runs (15 to 20 atoms): 381 to 1,007 s each on 16 vCPUs (AMD EPYC).", "convergence of saddles, with the descents to their ends, by B3LYP-D4 in C-PCM water, in PySCF (20 atoms): 486 s on 8 vCPUs (AMD EPYC).", "relaxation of the lowest candidates by B3LYP-D4 in C-PCM water, in PySCF, 2 runs (20 atoms): 229 to 238 s each on 8 vCPUs (AMD EPYC, Intel Xeon).", "vibrations by B3LYP-D4 in C-PCM water, in PySCF, 3 runs (20 atoms): 265 to 397 s each on 16 vCPUs (AMD EPYC).", "search by a learned potential (OrbMol-v2) plus a model of solvation, 4 runs (3 to 6 atoms): 10 to 60 s each on 4 vCPUs (AMD EPYC).", "relaxation of the lowest candidates by B3LYP-D4 in C-PCM water, in PySCF, 5 runs (3 to 15 atoms): 17 to 128 s each on 4 vCPUs (AMD EPYC).", "vibrations by B3LYP-D4 in C-PCM water, in PySCF, 5 runs (3 to 15 atoms): 7 to 336 s each on 4 vCPUs (AMD EPYC).", "def2-TZVPD single points in PySCF, in four functionals in SMD water, and in ωB97M-V also in C-PCM and a vacuum, 8 runs (3 to 20 atoms): 18 to 458 s each on 4 vCPUs (AMD EPYC)."]}